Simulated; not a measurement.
{"formula": "LaCoAsN", "space_group": "P4/nmm", "property": "surface energy and work function", "of": {"face": "(0 0 1)", "terminations": ["As, with 2 Co at 1.20 Å beneath it as cut", "La, with N at 0.28 Å beneath it as cut"]}, "method": {"name": "r²SCAN on a slab", "program": "dft", "known_error": "In our r²SCAN tests on four faces of Fe and Ni, work functions were 0.25 to 1.0 eV too low, and Fe's mean surface energy matched measurement; other magnets' are untested."}, "notes": ["The slab was started in the crystal's magnetic order, and no other was tried at the face.", "The surface stress is rough: in our test on one face of a metal, it went from 0.8 to 1.9 N/m with the mesh and the thickness.", "The moments are sizes, for each element's outermost atoms, however deep those lie. Each is within a sphere whose radius is about 0.4 of its atom's shortest bond, so a change in that bond at the face changes the value by that alone.", "The cut breaks 26.5 La–As (3.19 Å) and 6.6 As–N (1.91 Å) bonds per nm², for the two new faces together.", "The slab's two sides differ, so its energy and stress are their means, and any pair of numbers is in the order of the terminations.", "The slab is bare and stoichiometric. A learned potential (PET-OMat) chose its cut and starting positions, from which r²SCAN relaxed it, with its middle held. A reconstruction may have been missed, and no other thickness was tried.", "The remaining notes are on the crystal's structure and ground state.", "r²SCAN can give a metal moments that are too large, or that the real one lacks, and can choose the wrong order."], "caution": "Some of these results are doubtful; see the notes after them.", "values": {"mean_surface_energy_J_per_m2": 0.97, "work_function_eV": [4.71, 1.94], "mean_tensile_surface_stress_averaged_over_directions_N_per_m": 2.0, "outer_atoms_move_out_from_slab_middle_A": [{"As": -0.05}, {"La": -0.12}], "moment_within_spheres_of_topmost_atoms_μB": [{"Co": 0.65}, {"Co": 0.63}], "their_moment_within_spheres_in_the_crystal_μB": [{"Co": 0.65}, {"Co": 0.65}]}, "structure": {"origin_choice": 2, "cell": {"a": 3.882, "c": 8.372}, "sites": [["La", "2c", 0.25, 0.25, 0.3384], ["Co", "2a", 0.75, 0.25, 0], ["As", "2c", 0.25, 0.25, 0.8564], ["N", "2c", 0.25, 0.25, 0.6277]], "relaxed_in": "r²SCAN", "starting_structure": "a guess, made by putting other elements into another crystal's structure, and relaxing or resizing it with learned potentials", "slab": {"atoms": 16, "thickness_A": 16.7, "surface_cell": {"a": 3.88, "b": 3.88, "gamma": 90.0}}}, "ground_state": {"method": "r²SCAN", "program": "dft", "energy_above_hull_meV_per_atom": 0, "magnetic_order": "ferromagnetic", "kind_of_order_is_decided_in_this_method": false}, "notes_on_the_results": {"notes": ["Those differ slightly, which adds to the error of any difference between the runs, and can by itself fail a check.", "The remaining notes are on the crystal's structure and ground state.", "The magnetic order is undecided, since the lowest states are too close to rank with confidence."]}, "run_times": {"this_property": ["The learned potential PET-OMat, first guess at the structure, which DFT may not use (8 atoms): 11 s on 4 vCPUs (AMD EPYC).", "The learned potential PET-OMat, screening and relaxations of candidate slabs, 3 runs (at most 96 atoms): from 23 s (1 face) to 3.7 min (13 faces) on 16 vCPUs (AMD EPYC), summing to 4.8 min.", "r²SCAN relaxation in a fixed cell, 3 runs (spin-polarised, cell with vacuum): from 61 s (16 atoms, 100 k-points, 4 steps) to 3.5 min (24 atoms, 40 k-points, 8 steps) on 16 vCPUs (Intel Xeon), summing to 7.9 min.", "r²SCAN single point, 7 runs (spin-polarised): from 28 s (8 atoms, 1,568 k-points) to 2.0 min (24 atoms, 84 k-points, cell with vacuum) on 16 vCPUs (Intel Xeon), summing to 9.2 min.", "r²SCAN relaxation in a fixed cell, with its SCF unconverged (24 atoms, 40 k-points, spin-polarised, cell with vacuum): 9.3 min on 16 vCPUs (Intel Xeon).", "r²SCAN relaxation in a fixed cell (24 atoms, 40 k-points, spin-polarised, cell with vacuum, 10 steps): 48 min on 32 vCPUs (Intel Xeon).", "Together these used 34 vCPU-hours.", "These runs were for 4 cuts of its faces together."]}}